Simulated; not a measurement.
{"formula": "W2N3", "space_group": "P3_1", "property": "orbital make-up of the electronic states", "method": {"name": "r²SCAN, with Löwdin's projections of the states", "program": "our DFT code", "known_error": "In our tests on 61 crystals, our DFT code and VASP agreed within 0.05 eV on a centre and 1 point on a share nine times in ten, but another choice of orbitals often changes a share by 10 to 60% of itself, and typically moves a centre by 0.1 eV, or by 0.3 for an early metal's d and 0.7 for a metal's p."}, "notes": ["Our DFT code projects the states on free atoms' orbitals, made orthogonal by Löwdin's method, and our own script averages over energy, so counts and shares are approximate.", "A shell's centre is the mean energy of the middle 80% of its filled states, over all its element's atoms, and its marks are the means around their 10% and 90% points. Its count includes its share of the bonds, so a formally empty shell has one too.", "What a shell has below the lowest energy that is counted, as in the 2s bands of N, O and F, is left out, so its count can be short.", "Energies are from the Fermi level, and states are counted down to −12 eV. A shell may have gaps between its marks, so its centre is a mean and needn't be a level. Weight in a distant band can pull a mark far out, and the centre too.", "Densities of states are of both spins, and are converged to about 5%, except beside narrow peaks and in dips. Those at the Fermi level are averaged over about 0.1 eV, so beside a steep edge they take in its tail.", "The rest of the states lies in shells that aren't named, such as most elements' outer s, or in no orbital, as between the atoms. Most metals' empty p shells aren't projected on, so their neighbours' counts and shares take in part of that weight.", "These states are calculated without spin–orbit coupling, which would split W 5d."], "caution": "The crystal's structure or ground state is in some doubt; see the notes after the results.", "structure": {"cell": {"a": 4.975, "c": 15.215}, "sites": [["W", "3a", 0.1054, 0.5507, 0], ["W", "3a", 0.1082, 0.2198, 0.6747], ["W", "3a", 0.1079, 0.5541, 0.179], ["W", "3a", 0.4431, 0.2259, 0.008], ["N", "3a", 0.105, 0.222, 0.2542], ["N", "3a", 0.1131, 0.5502, 0.5876], ["N", "3a", 0.1113, 0.8732, 0.0885], ["N", "3a", 0.1286, 0.5712, 0.7552], ["N", "3a", 0.446, 0.2116, 0.7558], ["N", "3a", 0.4454, 0.2324, 0.5885]], "relaxed_in": "r²SCAN", "starting_structure": "a calculated one from the Open Quantum Materials Database"}, "values": {"filled_shells": {"W 5d": {"electrons_per_atom": 3.8, "centre_eV": -5.08, "lower_mark_eV": -8.1, "upper_mark_eV": -1.8}, "N 2p": {"electrons_per_atom": 4.0, "centre_eV": -5.25, "lower_mark_eV": -8.0, "upper_mark_eV": -2.6}}, "states_at_the_fermi_level_per_eV_per_atom": 0.028, "mean_states_per_eV_per_atom_in_ranges_from_the_fermi_level": {"−1.5 to 0 eV": 0.071, "−0.3 to 0 eV": 0.01, "0 to 0.3 eV": 0.17, "0 to 1.5 eV": 0.35}, "shares_at_the_fermi_level_percent": {"W 5d": 70, "N 2p": 25, "the rest": 5}, "states_at_the_fermi_level_per_eV_per_atom_of_its_element": {"W 5d": 0.049, "N 2p": 0.012}}, "ground_state": {"method": "r²SCAN", "program": "our DFT code", "energy_above_hull_meV_per_atom": 0, "magnetic_order": "none"}, "notes_on_the_results": {"notes": ["Within 1.5 eV of the Fermi level the density of states, per eV and atom and averaged over about 0.1 eV, is highest (0.65) at +0.60 eV. It stays above half of that from +0.28 to +0.93 eV. Within 1.5 eV of the Fermi level it is lowest (0.010) at −0.15 eV.", "The remaining notes are on the crystal's structure and ground state.", "The ground state's bands, in r²SCAN, touch or overlap only slightly, and that functional can close a real gap."]}, "run_times": {"this_property": ["Our DFT code, r²SCAN single point with density of states (30 atoms, 192 k-points, 1,125-point k-mesh for the density of states): 2.5 min on 16 vCPUs (AMD EPYC)."]}}